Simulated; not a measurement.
{"material": "amorphous SiO₂/largely crystalline HfO₂ with an oxide layer of 50% Cs and 50% Gd", "family": "dipole layers between amorphous silica and largely crystalline hafnia", "design": {"dopant": "Gd", "codopant": "Cs", "share": 50}, "added_cations_1e14_per_cm2": {"Cs": 3.63, "Gd": 3.63}, "method": "Learned potentials made this structure. NEP89 quenched the two films, and PET-MAD relaxed them, and then, with every mass set to 25 u, melted the middle of the stack at 5000 K, held it at 3200 K for 4.5 ps, cooled it to 1400 K in 9 ps and then to 100 K, and relaxed it. r²SCAN in VASP at 420 eV (PAW, Γ point, dipole correction) then relaxed it for up to 12 steps, towards 0.12 eV/Å. Atoms tagged 0 stayed where the potentials put them, and those tagged 2 moved as one body. A threshold shift is the vacuum step of a blank, which is the same stack with a layer of HfO₂, less this stack's. The learned potential is poor for open 4f shells, so it melted Y in place of Gd, and only the DFT relaxation tells the two apart. There Gd is trivalent, with its 4f electrons held in the core, so their levels are left out of the gap. Our DFT code has no PAW file of Eu, Gd or Yb with 4f in the core, so VASP calculated these cells. The undoped ones are our DFT code's.", "check_against_measurements": "This method missed its check: for six elements, differences between mean shifts were 0.32 V off, where 0.25 was allowed and predicting no change gives 0.44. That supports a large change's direction, and not its size. The other quantities are unchecked. No measured shift was compared for Cs. Measured with Gd alone, in other stacks: about −0.35 V from a cap of unknown dose, though +0.11 V without the gate's silicon overlayer (Caraveo-Frescas et al., Applied Physics Letters, 2012).", "limits": "There is no silicon channel, gate metal or fixed charge, and the layer was put at the interface by hand. The potentials have no explicit long-range electrostatics. PET-MAD's energies favour large dipoles more than r²SCAN's do, so it probably exaggerates differences between layers. The slab's free faces can set its gap. The melt's height is fixed by an assumed volume for each oxide, which the added thickness mostly repeats.", "note": "This is one small glass. Its step scatters from glass to glass by 0.6 to 1.2 V, depending on the layer, so only the mean of many is a prediction. A state's shares are of its weight inside VASP's PAW spheres, and another division would give other shares.", "zero_of_the_shifts": "The blank only adds HfO₂ to HfO₂, which should shift nothing, yet its vacuum step lies 0.26 ± 0.05 V from that of the stack with no layer, for an unknown cause. So the zero of these shifts is unsure by about that much, and those from the blank were mostly more negative than the measured ones.", "threshold_shift_of_all_cells_V": {"mean": -1.103, "standard_error": 0.09, "cells": 126, "mean_from_the_stack_with_no_layer": -0.842}, "r2SCAN": {"vacuum_step_hafnia_less_silica_eV": 1.551, "slab_gap_eV": 2.571, "highest_filled_state_shares": {"O": 0.95, "Si": 0.0, "Hf": 0.05, "Cs": 0.0, "Gd": 0.0}, "lowest_empty_state_shares": {"O": 0.61, "Si": 0.32, "Hf": 0.0, "Cs": 0.04, "Gd": 0.03}, "threshold_shift_V": -2.841, "largest_force_left_eV_per_angstrom": 0.308, "dopants": {"Cs": {"effective_coordination_number": 4.91, "oxygen_bond_angstrom": 3.14, "share_of_its_oxygens_on_Si": 0.53, "share_of_its_oxygens_on_Hf": 0.42}, "Gd": {"effective_coordination_number": 5.36, "oxygen_bond_angstrom": 2.28, "share_of_its_oxygens_on_Si": 0.06, "share_of_its_oxygens_on_Hf": 0.88}}, "Si_O_Si_bridges": 47, "oxygens_on_one_Si": 2, "O_O_bonds": 0}, "structure_from_the_learned_potentials": {"cell_angstrom": [10.5, 10.5, 30.0], "elements": "O Si O Si O O O Si Si Si Si O O O O O O O Si O O O O O O O O Si Si O O O Si Si Si Si O O O O O Si O Si Si O O Si O O O Si Si Si O O Si O O O O O O O O O O Si Si O O Si O O O Hf Hf O O O O Hf Hf O O Hf O O O Hf Hf O Hf O O O O O O Hf Hf Hf O Hf Hf O O O O O O O O O Hf Hf Hf O O O O Hf Hf O O O Hf O O Hf O Hf Hf O Hf O O O O Hf O O O O Cs Cs Gd O Cs Gd O O O O O Cs O O Gd Gd", "tags": "0001110010001000011100110010001011000011000011100001111111001111101111101221112211222212211111211122221112111111111222212222221111212121221222221111111111111111", "positions_angstrom": [[5.39, 8.342, 5.834], [2.246, 3.444, 5.918], [2.34, 6.485, 7.902], [2.271, 9.002, 11.555], [9.085, 5.17, 10.726], [6.176, 9.227, 12.526], [1.194, 2.421, 5.2], [0.856, 8.887, 6.416], [7.756, 4.435, 10.094], [4.861, 2.137, 6.532], [2.404, 6.354, 6.273], [0.125, 1.775, 7.525], [9.564, 9.612, 10.428], [1.341, 10.381, 5.979], [5.27, 7.155, 8.149], [6.27, 3.005, 6.544], [5.158, 4.375, 8.392], [3.22, 3.707, 9.904], [1.61, 1.386, 11.268], [5.493, 6.778, 12.505], [3.773, 2.955, 5.625], [7.704, 4.504, 8.428], [8.729, 9.937, 12.909], [3.951, 4.741, 12.154], [3.962, 6.274, 5.904], [1.108, 8.76, 8.014], [2.301, 8.098, 10.218], [6.443, 4.4, 7.397], [5.823, 9.786, 6.447], [7.312, 9.922, 5.858], [7.251, 0.362, 10.088], [1.628, 7.661, 5.678], [5.581, 5.147, 12.278], [6.828, 1.718, 10.836], [0.986, 2.712, 8.505], [5.941, 8.342, 9.005], [6.418, 5.698, 6.405], [5.719, 9.681, 8.076], [2.564, 0.081, 11.318], [0.783, 8.953, 12.283], [4.353, 1.982, 8.083], [0.433, 1.247, 6.022], [5.031, 0.62, 5.974], [8.786, 10.09, 6.411], [10.025, 9.97, 11.932], [5.076, 8.389, 10.361], [3.525, 8.501, 12.48], [1.553, 7.498, 8.915], [9.752, 8.802, 6.148], [9.444, 0.815, 5.559], [1.853, 4.984, 5.582], [2.708, 4.063, 11.39], [0.116, 5.168, 10.156], [5.066, 8.218, 11.954], [0.182, 0.977, 11.973], [2.246, 2.645, 12.092], [7.127, 10.359, 13.179], [5.414, 2.36, 10.378], [0.121, 3.906, 9.152], [8.699, 10.322, 8.027], [7.525, 8.332, 9.365], [7.935, 2.875, 10.577], [6.422, 5.018, 10.836], [0.313, 6.614, 9.48], [1.433, 1.745, 9.72], [2.088, 3.343, 7.516], [1.327, 4.951, 11.264], [8.281, 9.784, 9.458], [4.545, 3.114, 9.207], [6.795, 10.439, 14.709], [6.842, 1.289, 12.412], [5.295, 6.881, 6.547], [6.187, 5.967, 19.069], [7.855, 0.62, 24.796], [7.527, 9.37, 22.982], [4.852, 5.833, 20.596], [10.117, 9.403, 20.721], [0.92, 7.63, 21.202], [10.296, 0.625, 24.745], [4.998, 9.376, 22.786], [3.432, 9.09, 18.919], [2.173, 4.11, 19.252], [1.164, 4.12, 23.271], [2.604, 4.119, 24.798], [5.045, 7.624, 24.744], [9.001, 5.87, 24.371], [1.013, 2.362, 19.164], [7.855, 4.12, 24.8], [2.278, 2.37, 22.984], [10.218, 2.328, 20.715], [7.385, 7.649, 19.208], [0.766, 8.946, 19.052], [7.546, 0.68, 19.764], [6.154, 4.128, 21.059], [2.605, 0.619, 24.797], [1.303, 4.15, 17.245], [7.216, 8.153, 17.2], [0.864, 0.563, 21.163], [7.527, 2.371, 22.984], [3.749, 5.869, 24.372], [3.75, 9.368, 24.371], [6.414, 4.121, 23.273], [8.916, 2.107, 19.078], [9.949, 5.93, 20.685], [10.198, 9.53, 17.395], [2.277, 9.37, 22.983], [3.759, 0.66, 20.33], [6.168, 7.683, 21.009], [8.994, 4.155, 20.685], [0.985, 4.118, 21.08], [8.878, 0.613, 21.18], [8.868, 7.693, 20.791], [3.659, 4.102, 20.741], [6.298, 2.206, 19.084], [4.833, 2.445, 20.519], [1.164, 0.62, 23.272], [9.001, 2.37, 24.373], [10.296, 4.125, 24.742], [10.25, 2.377, 22.787], [6.25, 9.602, 19.173], [7.856, 7.62, 24.797], [1.165, 7.62, 23.269], [9.0, 9.37, 24.372], [2.605, 7.618, 24.796], [10.249, 9.379, 22.786], [10.248, 5.879, 22.786], [4.784, 9.373, 20.624], [0.862, 5.957, 19.193], [6.119, 0.651, 21.211], [2.258, 7.564, 19.633], [2.277, 5.869, 22.983], [3.03, 0.626, 18.35], [6.414, 7.62, 23.272], [3.577, 2.625, 18.662], [6.414, 0.619, 23.271], [8.786, 6.127, 18.851], [7.527, 5.869, 22.985], [10.296, 7.625, 24.742], [3.671, 7.62, 21.03], [3.75, 2.369, 24.373], [5.0, 2.376, 22.789], [5.045, 4.124, 24.744], [5.046, 0.622, 24.744], [4.998, 5.879, 22.788], [8.738, 3.061, 13.866], [7.826, 7.061, 14.65], [6.648, 10.156, 16.863], [6.274, 4.456, 13.496], [4.154, 3.156, 15.646], [7.585, 4.128, 19.041], [8.921, 4.051, 16.984], [8.912, 0.452, 16.71], [3.37, 5.944, 19.032], [1.27, 0.364, 17.184], [8.815, 9.604, 19.018], [3.161, 8.294, 15.815], [4.438, 0.352, 17.022], [10.45, 7.832, 16.414], [10.276, 2.333, 17.355], [10.283, 5.753, 17.281]]}, "structure_after_r2SCAN": {"cell_angstrom": [10.5, 10.5, 30.0], "elements": "O Si O Si O O O Si Si Si Si O O O O O O O Si O O O O O O O O Si Si O O O Si Si Si Si O O O O O Si O Si Si O O Si O O O Si Si Si O O Si O O O O O O O O O O Si Si O O Si O O O Hf Hf O O O O Hf Hf O O Hf O O O Hf Hf O Hf O O O O O O Hf Hf Hf O Hf Hf O O O O O O O O O Hf Hf Hf O O O O Hf Hf O O O Hf O O Hf O Hf Hf O Hf O O O O Hf O O O O Cs Cs Gd O Cs Gd O O O O O Cs O O Gd Gd", "tags": "0001110010001000011100110010001011000011000011100001111111001111101111101221112211222212211111211122221112111111111222212222221111212121221222221111111111111111", "positions_angstrom": [[5.39, 8.342, 5.834], [2.246, 3.444, 5.918], [2.34, 6.485, 7.902], [2.299, 8.984, 11.543], [9.103, 5.174, 10.726], [6.097, 9.296, 12.719], [1.194, 2.421, 5.2], [0.856, 8.887, 6.416], [7.779, 4.44, 10.091], [4.861, 2.137, 6.532], [2.404, 6.354, 6.273], [0.125, 1.775, 7.525], [9.609, 9.581, 10.384], [1.341, 10.381, 5.979], [5.27, 7.155, 8.149], [6.27, 3.005, 6.544], [5.158, 4.375, 8.392], [3.238, 3.686, 9.908], [1.615, 1.375, 11.266], [5.564, 6.785, 12.487], [3.773, 2.955, 5.625], [7.704, 4.504, 8.428], [8.725, 9.839, 12.833], [4.009, 4.745, 12.13], [3.962, 6.274, 5.904], [1.108, 8.76, 8.014], [2.341, 8.095, 10.188], [6.443, 4.4, 7.397], [5.823, 9.786, 6.447], [7.312, 9.922, 5.858], [7.277, 0.34, 10.088], [1.628, 7.661, 5.678], [5.652, 5.162, 12.232], [6.877, 1.714, 10.833], [0.986, 2.712, 8.505], [5.941, 8.342, 9.005], [6.418, 5.698, 6.405], [5.719, 9.681, 8.076], [2.577, 0.072, 11.309], [0.806, 8.912, 12.244], [4.353, 1.982, 8.083], [0.433, 1.247, 6.022], [5.031, 0.62, 5.974], [8.786, 10.09, 6.411], [10.046, 9.923, 11.908], [5.17, 8.43, 10.408], [3.544, 8.476, 12.457], [1.553, 7.498, 8.915], [9.752, 8.802, 6.148], [9.444, 0.815, 5.559], [1.853, 4.984, 5.582], [2.747, 4.062, 11.402], [0.135, 5.166, 10.166], [5.113, 8.237, 12.009], [0.191, 0.938, 11.956], [2.252, 2.64, 12.076], [7.193, 10.394, 13.21], [5.456, 2.346, 10.361], [0.121, 3.906, 9.152], [8.699, 10.322, 8.027], [7.539, 8.317, 9.312], [7.968, 2.873, 10.531], [6.423, 5.044, 10.753], [0.32, 6.61, 9.474], [1.434, 1.742, 9.713], [2.088, 3.343, 7.516], [1.366, 4.955, 11.248], [8.302, 9.762, 9.458], [4.567, 3.105, 9.219], [7.042, 10.64, 14.739], [6.906, 1.292, 12.394], [5.295, 6.881, 6.547], [7.145, 7.15, 19.011], [8.87, 1.79, 24.722], [8.542, 10.54, 22.908], [5.823, 7.016, 20.554], [11.101, 10.566, 20.66], [1.922, 8.807, 21.124], [11.311, 1.795, 24.671], [6.013, 10.546, 22.712], [4.332, 10.33, 18.938], [3.154, 5.294, 19.283], [2.179, 5.29, 23.197], [3.619, 5.289, 24.724], [6.06, 8.795, 24.67], [10.016, 7.04, 24.297], [2.036, 3.466, 19.097], [8.87, 5.29, 24.726], [3.292, 3.54, 22.909], [11.213, 3.457, 20.648], [8.376, 8.808, 19.237], [1.672, 10.073, 18.936], [8.511, 1.846, 19.682], [7.153, 5.301, 20.989], [3.62, 1.789, 24.723], [2.247, 5.296, 17.229], [8.242, 9.251, 17.241], [1.875, 1.706, 21.064], [8.542, 3.542, 22.91], [4.764, 7.04, 24.298], [4.765, 10.539, 24.297], [7.429, 5.292, 23.198], [9.9, 3.268, 19.001], [10.953, 7.101, 20.639], [11.0, 10.68, 17.332], [3.292, 10.54, 22.909], [4.738, 1.85, 20.345], [7.15, 8.855, 20.962], [10.034, 5.306, 20.62], [1.996, 5.26, 21.014], [9.88, 1.792, 21.078], [9.866, 8.853, 20.768], [4.656, 5.301, 20.734], [7.258, 3.365, 19.042], [5.823, 3.624, 20.498], [2.179, 1.79, 23.198], [10.016, 3.541, 24.299], [11.311, 5.296, 24.668], [11.265, 3.547, 22.713], [7.177, 10.754, 19.119], [8.87, 8.79, 24.723], [2.18, 8.79, 23.195], [10.015, 10.54, 24.298], [3.62, 8.789, 24.721], [11.264, 10.549, 22.712], [11.263, 7.049, 22.712], [5.74, 10.55, 20.589], [1.839, 7.114, 19.141], [7.126, 1.813, 21.139], [3.223, 8.739, 19.554], [3.292, 7.039, 22.909], [3.829, 1.845, 18.468], [7.429, 8.79, 23.197], [4.54, 3.809, 18.722], [7.429, 1.79, 23.197], [9.768, 7.296, 18.827], [8.542, 7.039, 22.911], [11.311, 8.795, 24.668], [4.656, 8.784, 20.944], [4.765, 3.539, 24.299], [6.014, 3.546, 22.715], [6.06, 5.294, 24.67], [6.061, 1.792, 24.669], [6.013, 7.049, 22.714], [8.945, 3.174, 13.983], [7.931, 7.358, 15.323], [7.411, 11.175, 16.846], [6.424, 4.422, 13.362], [4.906, 4.436, 15.996], [8.55, 5.291, 19.035], [9.827, 5.258, 16.85], [9.592, 1.523, 16.586], [4.333, 7.094, 18.992], [2.031, 1.532, 17.109], [9.746, 10.749, 19.005], [3.728, 10.134, 15.399], [5.175, 1.604, 17.076], [11.381, 9.05, 16.326], [11.235, 3.533, 17.278], [11.244, 6.956, 17.2]]}, "run_times": ["melt and quench of 2 cells with the learned potential PET-MAD, 64 runs (160 atoms): 2,176 to 5,678 s each on 4 vCPUs (AMD EPYC, Intel Xeon).", "r²SCAN relaxation in VASP, 126 runs (160 atoms): 1,190 to 7,216 s each on 16 vCPUs (AMD EPYC, Intel Xeon).", "HSE06 single point in VASP, 4 runs (160 atoms): 1,273 to 1,780 s each on 16 vCPUs (AMD EPYC, Intel Xeon)."]}